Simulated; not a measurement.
{"formula": "BaLu2O4", "space_group": "Pnma", "property": "point defect", "of": {"defect": "interstitial H"}, "method": {"name": "r²SCAN supercell at one k-point, searched from several starting structures in PBEsol, relaxed in VASP, given its energies by single points in our DFT code, corrected for its size, and set against HSE06's band edges, with VASP's changes of energy in a larger supercell of 168 atoms", "program": "VASP 6.6.1 for the supercells' structures, with our DFT code for their energies, our DFT code for the band edges and the permittivity, and pydefect 0.10.1 for the correction", "known_error": "Hydrogen's levels were 0.07 eV from measured ones on average in eight semiconductors, though in wide gaps it came out deep where a shallow state is also seen; formation energies were 0.5 eV off for Schottky and Frenkel pairs, nearly all in halides, and a like calculation of neutral oxygen vacancies was 0.8 eV off; those tests had no larger supercell. All those tests but the oxygen vacancies' had VASP's energies for the supercells, and not our DFT code's. The cells weren't relaxed again in our DFT code, which would usually change the energies only slightly."}, "notes": ["Charges from +1 to −1 were calculated, in a supercell of 84 atoms whose images lie 10.1 Å apart. There, at one mean-value k-point, away from Γ, VASP relaxed 37 defect structures with PBEsol, and then, with r²SCAN, the best at each charge that the defect held. A relaxation stops, often at its first step in the second functional, once it is predicted to gain under 4 meV more in the first or 8 meV in the second, and that gain is counted. One that runs out of steps may have up to 50 meV left. The size correction (after Kumagai and Oba) uses a static permittivity of 16.3 to 18.8 by axis.", "Only its likeliest places were calculated, so a lower one may have been missed. Only the nearest neighbours are listed, so longer bonds may be left out. HSE06 often makes so wide a gap too narrow, by a few tenths of an eV or, in the widest, by over 2 eV, so levels may lie further from one edge or both than is given, and one just inside the true gap may be missed. The edges' error also passes into the formation energies of charged states, and of those with a shallow or localised carrier.", "The remaining notes are on the crystal's structure and ground state.", "The gap in r²SCAN is typically 20 to 30% too narrow, by our tests."], "caution": "The crystal's structure or ground state is in some doubt; see the notes after the results.", "values": {"host_band_gap_eV": 4.69, "stable_charges": [1, -1], "transition_levels": [{"charges": "+1/-1", "above_valence_band_eV": 3.61, "below_conduction_band_eV": 1.08}], "formation_energy_with_fermi_level_at_valence_band_top_eV": {"+1": -1.6, "-1": 5.62}, "formation_energy_with_fermi_level_in_mid_gap_eV": 0.75, "growth_for_these_energies": {"favours_the_defect": "most", "chemical_potentials_from_elements_at_0_K_eV": {"H": -0.71}, "in_equilibrium_with": ["H₂ gas at 1000 K and 1 bar"]}}, "structure": {"cell": {"a": 10.299, "b": 3.379, "c": 11.93}, "sites": [["Ba", "4c", 0.2463, 0.25, 0.1499], ["Lu", "4c", 0.0724, 0.25, 0.3897], ["Lu", "4c", 0.0782, 0.25, 0.8921], ["O", "4c", 0.07, 0.25, 0.5738], ["O", "4c", 0.2908, 0.25, 0.8461], ["O", "4c", 0.3866, 0.25, 0.5179], ["O", "4c", 0.4804, 0.25, 0.2825]], "relaxed_in": "r²SCAN", "starting_structure": "a calculated one from the Materials Project"}, "ground_state": {"method": "r²SCAN", "program": "our DFT code", "energy_above_hull_meV_per_atom": 0, "magnetic_order": "none"}, "notes_on_the_results": {"notes": ["Aligned by the mean electrostatic potential, HSE06's valence-band top lies 0.92 eV below r²SCAN's, and its conduction-band bottom 0.28 eV above r²SCAN's, whose gap is 3.50 eV with the supercell's settings. Unless it is said below, a deep level stays put while those edges move, so its depth changes by that edge's shift.", "The formation energies and levels are from single points in our DFT code with r²SCAN, at the same k-point, on the structures that VASP relaxed: the perfect cell's and the defect's at charges of +1, 0 and −1. The elements' energies are our DFT code's too, as the chemical potentials are. The structures, the spins, the orbitals that decide which states count and the changes in the larger supercell are VASP's. So are r²SCAN's own gap and band edges above.", "With r²SCAN, VASP also relaxed the states that are stable or nearly so in a larger supercell, of 168 atoms whose images lie 14.5 Å apart, and corrected them likewise. That changed their energies by −0.01 eV at +1, 0.00 eV at 0 and −0.02 eV at −1. The results include those changes, while the structures and any other state's energy are the first cell's. Counting from the valence-band top, the first cell alone gave (+1/−1) at 3.61 eV.", "The level (+1/−1) takes more than one electron at once (negative U), and there the charge 0 lies 1.06 eV higher by a hydrogen-like estimate.", "At a charge of +1, it has 1 O at 0.97 Å. At a charge of −1, it has 3 O at 2.11 to 2.49 Å, 3 Lu at 2.17 to 2.48 Å and 1 Ba at 2.28 Å.", "H₂ is taken as no richer than at 1000 K and 1 bar, and all else is at 0 K. Steam and hydrogen's other gaseous compounds are counted only as solids at 0 K, so in a crystal that hydrogen reduces easily the true formation energy is higher. With the Fermi level less than 1.60 eV above the valence-band top its energy is below zero, so it would form until it had pushed the Fermi level back.", "The remaining notes are on the crystal's structure and ground state.", "Learned potentials relaxed some other structures of this formula and put them higher, and DFT didn't calculate them, so one may still be lower."]}, "run_times": {"this_property": ["Our DFT code, r²SCAN single point, 5 runs: from 40 s (28 atoms, 24 k-points) to 1.9 min (85 atoms, 1 k-point, spin-polarised) on 4 vCPUs (Intel Xeon), summing to 5.2 min.", "Our DFT code, HSE06 single point with band energies (28 atoms, 12 k-points, bands at 3 k-points): 2.3 min on 16 vCPUs (AMD EPYC).", "Our DFT code, r²SCAN single point with band energies (28 atoms, 48 k-points, bands at 4 k-points): 24 s on 4 vCPUs (AMD EPYC 9R45).", "Our DFT code, r²SCAN DFPT Γ-point phonons, permittivity and Born charges with their ground state (28 atoms, 24 k-points, further k-points of its own for the field's response): 7 s on one H100 GPU.", "pydefect, finite-size charge corrections, 38 runs: 2 to 3 s each on 4 vCPUs, summing to 80 s.", "Its runs, timed or not, include those on the perfect crystal, and any on an element, but not those behind its hull of competing phases."]}}